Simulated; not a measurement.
{"formula": "Sr2CdBiSb", "space_group": "Cmc2_1", "property": "band gap", "method": {"name": "HSE06, without phonons or spin–orbit coupling, but for the values that name the coupling", "program": "dft", "known_error": "In our tests on 56 compounds of Tl, Pb or Bi, HSE06 without spin–orbit coupling missed the measured gap by 0.5 eV on average, and was usually too wide."}, "notes": ["The change that spin–orbit coupling makes to the gap is from HSE06 made self-consistent with it.", "The gap with the coupling is the one to compare with measurement.", "In our tests on 16 gaps under 4 eV, HSE06 with the coupling was 0.2 eV narrower than measured on average, and it can be 1 eV narrower in an ionic crystal.", "The remaining notes are on the crystal's structure and ground state.", "The ground state's two gaps alone don't show whether spin–orbit coupling has inverted the bands."], "caution": "Some of these results are doubtful; see the notes after them.", "values": {"band_gap_eV": 0.7, "gap_type": "direct", "valence_top_at": "Γ", "conduction_bottom_at": "Γ", "least_direct_gap_eV": 0.7, "band_gap_with_spin_orbit_eV": 0.3, "least_direct_gap_with_spin_orbit_eV": 0.3}, "structure": {"cell": {"a": 4.819, "b": 18.21, "c": 7.729}, "sites": [["Sr", "4a", 0, 0.0232, 0], ["Sr", "4a", 0, 0.1988, 0.3156], ["Cd", "4a", 0, 0.4064, 0.1618], ["Bi", "4a", 0, 0.1745, 0.7649], ["Sb", "4a", 0, 0.4343, 0.7841]], "relaxed_in": "r²SCAN+rVV10", "starting_structure": "a calculated one from the Open Quantum Materials Database"}, "ground_state": {"method": "r²SCAN+rVV10", "program": "dft", "energy_above_hull_meV_per_atom": 0, "band_gap_eV": 0.56, "band_gap_with_spin_orbit_eV": 0.21, "magnetic_order": "none"}, "notes_on_the_results": {"notes": ["In so narrow a gap the coupling may have inverted the bands, which this calculation doesn't check."]}, "run_times": {"this_property": ["HSE06 single point with band energies, 2 runs (10 atoms): 24 s (36 k-points, bands at 2 k-points) and 72 s (48 k-points, bands at 1 k-point) on 16 vCPUs.", "HSE06+SOC single point (10 atoms, 36 k-points): 1.8 min on 16 vCPUs (AMD EPYC).", "HSE06+SOC single point with band energies, 4 runs (10 atoms, 36 k-points): from 5.7 min (bands at 5 k-points) to 7.5 min (bands at 14 k-points) on 32 vCPUs (Intel Xeon), summing to 26 min.", "Together these used 15 vCPU-hours."]}}